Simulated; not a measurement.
{"formula": "Sr2Ag9Zn6", "space_group": "P6/mmm", "property": "optical response and colour of a metal", "method": {"name": "r²SCAN", "program": "dft", "known_error": "In our tests on 21 metals, its reflectance near 633 nm missed the measured one by 4 percentage points in the median, but by 19 to 28 in copper, TiN and AuAl₂, and in an earlier test by 38 in VN."}, "notes": ["The spectrum is that of independent particles, without local fields or spin–orbit coupling. The free electrons' damping isn't calculated, but taken as 0.1 eV. The transitions between bands are smeared by 0.1 eV, and their lifetimes, which would smooth peaks and dips, are left out.", "A reflectance is a flat surface's at normal incidence, and the colour is that of its mirror reflection in daylight. They and ε are means over polarisations. The film is free-standing and has that mean ε, and the sunlight is AM1.5G. The sphere is far smaller than the wavelength, and a value for a range is a mean over photon energy.", "r²SCAN puts the filled d bands of Ag too high, so any transitions from them begin too low, in a true metal by some tenths of an eV.", "The lowest plasmon is taken as the first energy at which ε₁ rises through zero with an ε₂ under 2, or under 5 if that zero is sharp. The strongest peak of energy loss can lie far higher. Over 8 eV ε₁ often grazes zero, so the plasmon can be many eV wide, and another zero could have counted. Its energy hasn't been tested against measurement."], "values": {"unscreened_plasma_energy_of_free_electrons_eV": 5.32, "least_unscreened_plasma_energy_over_polarisations_eV": 4.22, "polarisation_of_plasmon_and_onset": "along c", "lowest_plasmon_eV": 8.79, "interband_onset_eV": null, "reflectance_percent": {"450 nm": 62, "550 nm": 72, "633 nm": 73, "650 nm": 72}, "permittivity_at_633_nm": {"ε1": -13, "ε2": 10}, "interband_ε2": {"0.5 eV": 69, "0.75 eV": 50, "1 eV": 33, "1.25 eV": 18, "1.5 eV": 12, "2 eV": 9.2, "3 eV": 5.4, "5 eV": 4.2}, "plasmonic_quality_−ε1/ε2_at_633_nm": 1.3, "colour_CIELAB": {"L*": 88, "a*": -3, "b*": 7, "C*": 7}, "sunlight_absorbed_by_an_opaque_piece_percent": 24, "daylight_through_a_10_nm_film_percent": 40, "width_of_hyperbolic_range_eV": 0.0, "absorption_of_a_small_sphere_in_water_um2_per_um3": {"400 to 700 nm": 24, "700 to 1350 nm": 3.9}, "mean_interband_ε2_from_800_to_2500_nm": 34}, "structure": {"cell": {"a": 5.698, "c": 12.686}, "sites": [["Sr", "2e", 0, 0, 0.1776], ["Ag", "3f", 0.5, 0, 0], ["Ag", "6i", 0.5, 0, 0.3354], ["Zn", "2d", "1/3", "2/3", 0.5], ["Zn", "4h", "1/3", "2/3", 0.1666]], "relaxed_in": "r²SCAN", "starting_structure": "a calculated one from the Alexandria database"}, "ground_state": {"method": "r²SCAN", "program": "dft", "energy_above_hull_meV_per_atom": 103, "magnetic_order": "none"}, "notes_on_the_results": {"notes": ["The free electrons' plasma energy is 5.32 eV (4.2 across c and 7.0 along c). The plasmon is given for light polarised along c, where the crystal conducts best. That polarisation's ε₁ first rises through zero at 5.83 eV, but with an ε₂ of 2.5 that is too damped to count as a plasmon. With such a loss a zero counts only if its width is under a fifth of its energy, and this one's width is 4.84 eV. The lowest zero that is sharp, or has little loss, is the plasmon at 8.79 eV.", "Up to 8 eV, the mean ε₂ of the transitions between bands has a local peak of 4.2 at 5.0 eV. For light polarised along c, the ε₂ of the transitions between bands is already over 1 at 0.3 eV, the lowest energy that is looked at, so no onset is given. A clear window, in which it stays under 1 just above the plasmon, is looked for only where the plasmon lies under 5 eV.", "At 633 nm, by axis, ε is −8.5 + 13i across c and −21 + 4.1i along c. Depending on the polarisation, it reflects 63% across c and 93% along c, a contrast of 30 points.", "Between 0.5 and 5 eV, a small sphere of it in water absorbs with its most prominent peak at 3.72 eV, where its cross-section for each volume is 170 μm² per μm³ and ε is −3.4 + 1.2i for the polarisation that absorbs most. The sphere's plasmon needs ε₁ near −3.5 and a small ε₂.", "From 6.15 eV to 6.39 eV, ε₁ is negative for one polarisation and positive for another, and that is the widest of several such stretches. But to count as hyperbolic it has to be larger in size than ε₂ in both, and no such range is 0.05 eV wide. Within that stretch it comes nearest at 6.28 eV, where ε is −0.92 + 2.6i across c and 0.10 + 2.7i along c."]}, "run_times": {"this_property": ["r²SCAN single point with independent-particle optics (17 atoms, 256 k-points, 245 bands, k·p interpolation between the k-points): 6.9 min on 4 vCPUs (Intel Xeon)."]}}